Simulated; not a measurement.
{"formula": "ZrTi3Pd2", "space_group": "P4mm", "property": "plasma frequency and Fermi velocity", "method": {"name": "r²SCAN", "program": "The DFT code and BoltzTraP2 26.3.1", "known_error": "In our tests on 28 metals, its plasma frequencies missed the measured ones by 13% in the median and were mostly too high, most of all in the magnets Fe and FeSn, at 1.7 and 2.6 times the measured."}, "notes": ["BoltzTraP2 interpolated the bands from 462 irreducible k-points. The sums over the Fermi surface are at 300 K, without spin–orbit coupling. The plasma frequency is Drude's, unscreened. All electrons are taken to have one mean free path λ, which isn't calculated. Correlations that make electrons heavier are left out."], "structure": {"cell": {"a": 3.12, "c": 10.466}, "sites": [["Zr", "1a", 0, 0, 0], ["Ti", "1a", 0, 0, 0.339], ["Ti", "1b", 0.5, 0.5, 0.5028], ["Ti", "1b", 0.5, 0.5, 0.8104], ["Pd", "1a", 0, 0, 0.6577], ["Pd", "1b", 0.5, 0.5, 0.1927]], "relaxed_in": "r²SCAN", "starting_structure": "a calculated one from the Open Quantum Materials Database"}, "values": {"plasma_frequency_eV": 3.75, "rms_fermi_velocity_1e5_m_per_s": 3.51, "resistivity_times_mean_free_path_1e-16_ohm_m2": 13.7, "lowest_plasma_frequency_eV": 2.92, "highest_plasma_frequency_eV": 4.1, "resistivity_times_mean_free_path_along_best_axis_1e-16_ohm_m2": 11.5, "resistivity_times_mean_free_path_along_worst_axis_1e-16_ohm_m2": 22.4}, "ground_state": {"method": "r²SCAN", "program": "dft", "energy_above_hull_meV_per_atom": 14, "magnetic_order": "none"}, "notes_on_the_results": {"notes": ["The plasma frequency is 4.10 eV in the ab plane and 2.92 along c, with a root mean square of 3.75. On their own k-mesh, these sums have 0.74 states per eV and atom at the Fermi level.", "The resistivity times λ is 11.5 × 10⁻¹⁶ Ω m² in the ab plane and 22.4 along c, with a harmonic mean of 13.7."]}, "run_times": {"this_property": ["r²SCAN single point with band energies, 4 runs (6 atoms, 486 k-points): from 15 s (bands at 84 k-points) to 42 s (bands at 320 k-points) on 4 vCPUs (AMD EPYC), summing to 1.9 min.", "r²SCAN single point with band energies (6 atoms, 486 k-points, bands at 462 k-points): 19 s on 16 vCPUs (AMD EPYC).", "BoltzTraP2, band interpolation and Boltzmann transport, 3 runs (6 atoms, 6 bands): from 3 s (84 irreducible k-points) to 5 s (462 irreducible k-points) on 4 vCPUs (AMD EPYC), summing to 11 s.", "Together these used 13 vCPU-minutes."]}}